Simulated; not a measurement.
{"formula": "Ta2PdS6", "space_group": "C2/m", "property": "optical response and colour of a metal", "method": {"name": "r²SCAN+rVV10", "program": "dft", "known_error": "In our tests on 21 metals, its reflectance near 633 nm missed the measured one by 4 percentage points in the median, but by 19 to 28 in copper, TiN and AuAl₂, and in an earlier test by 38 in VN."}, "notes": ["The spectrum is that of independent particles, without local fields or spin–orbit coupling. The free electrons' damping isn't calculated, but taken as 0.1 eV. The transitions between bands are smeared by 0.1 eV, and their lifetimes, which would smooth peaks and dips, are left out.", "A reflectance is a flat surface's at normal incidence, and the colour is that of its mirror reflection in daylight. They and ε are means over polarisations. The film is free-standing and has that mean ε, and the sunlight is AM1.5G. The sphere is far smaller than the wavelength, and a value for a range is a mean over photon energy.", "Local fields would change ε most for light polarised perpendicular to its layers."], "caution": "Some of these results are doubtful; see the notes after them.", "values": {"unscreened_plasma_energy_of_free_electrons_eV": null, "polarisation_of_plasmon_and_onset": "none, as they are those of the mean ε", "lowest_plasmon_eV": null, "interband_onset_eV": null, "reflectance_percent": {"450 nm": 32, "550 nm": 34, "633 nm": 32, "650 nm": 32}, "permittivity_at_633_nm": {"ε1": 12, "ε2": 5.1}, "interband_ε2": {"0.5 eV": 9.7, "0.75 eV": 3.5, "1 eV": 11, "1.25 eV": 4.4, "1.5 eV": 4.2, "2 eV": 5.4, "3 eV": 8.9, "5 eV": 9.9}, "colour_CIELAB": {"L*": 65, "a*": -2, "b*": 1, "C*": 2}, "sunlight_absorbed_by_an_opaque_piece_percent": 66, "daylight_through_a_10_nm_film_percent": 44, "width_of_hyperbolic_range_eV": 0.0, "absorption_of_a_small_sphere_in_water_um2_per_um3": {"400 to 700 nm": 7.3, "700 to 1350 nm": 3.9}, "mean_interband_ε2_from_800_to_2500_nm": 6.0}, "structure": {"cell": {"a": 11.893, "b": 3.279, "c": 9.992, "beta": 115.71}, "sites": [["Pd", "2a", 0, 0, 0], ["Ta", "4i", 0.3151, 0, 0.7059], ["S", "4i", 0.0128, 0, 0.241], ["S", "4i", 0.2172, 0, 0.1277], ["S", "4i", 0.3397, 0, 0.4592]], "relaxed_in": "r²SCAN+rVV10", "starting_structure": "a measured one from the Crystallography Open Database"}, "ground_state": {"method": "r²SCAN+rVV10", "program": "dft", "energy_above_hull_meV_per_atom": 0, "magnetic_order": "none"}, "notes_on_the_results": {"notes": ["In this method it is a semimetal, whose few free carriers depend on how the Fermi level is smeared. Their plasma energy comes out about 0.8 eV (1.2 along b, 0.4 at 38° from c and 0.2 at 12° from a), which is too rough to count as a value, and the plasmon gets none either.", "Up to 8 eV, the mean ε₂ of the transitions between bands has local peaks of 13 at 0.4 eV, 12 at 1.0 eV, 11 at 3.2 eV and 11 at 5.5 eV. It is already over 1 at 0.3 eV, the lowest energy that is looked at, so no onset is given.", "At 633 nm, by axis, ε is 8.3 + 4.8i along b, 11 + 3.3i at 16° from a and 17 + 7.3i at 42° from c. Depending on the polarisation, the reflectance runs from 28 to 40%, a contrast of 12 points.", "Between 0.5 and 5 eV, a small sphere of it in water absorbs with its most prominent peak at 1.32 eV, where its cross-section for each volume is 6.2 μm² per μm³ and ε is −0.01 + 6.6i for the polarisation that absorbs most. By 5 eV that cross-section has risen further, to 28. The sphere's plasmon needs ε₁ near −3.5 and a small ε₂.", "From 5.48 eV to 8 eV, the highest that is looked at, ε₁ is negative for one polarisation and positive for another, and that is the widest of several such stretches. But to count as hyperbolic it has to be larger in size than ε₂ in both, and no such range is 0.05 eV wide. Within that stretch it comes nearest at 6.60 eV, where ε is −2.3 + 7.7i along b and 2.9 + 6.7i along a.", "The remaining notes are on the crystal's structure and ground state.", "The ground state's bands, in r²SCAN+rVV10, touch or overlap only slightly, and that functional can close a real gap."]}, "run_times": {"this_property": ["r²SCAN+rVV10 single point with independent-particle optics (9 atoms, 400 k-points, 66 empty bands): 5.0 min on 16 vCPUs (AMD EPYC)."]}}